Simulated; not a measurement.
{"formula": "La3CuGa3", "space_group": "C2/m", "property": "orbital make-up of the electronic states", "method": {"name": "r²SCAN, with Löwdin's projections of the states", "program": "our DFT code", "known_error": "In our tests on 61 crystals, our DFT code and VASP agreed within 0.05 eV on a centre and 1 point on a share nine times in ten, but another choice of orbitals often changes a share by 10 to 60% of itself, and typically moves a centre by 0.1 eV, or by 0.3 for an early metal's d and 0.7 for a metal's p."}, "notes": ["Our DFT code projects the states on free atoms' orbitals, made orthogonal by Löwdin's method, and our own script averages over energy, so counts and shares are approximate.", "A shell's centre is the mean energy of the middle 80% of its filled states, over all its element's atoms, and its marks are the means around their 10% and 90% points. Its count includes its share of the bonds, so a formally empty shell has one too.", "Energies are from the Fermi level, and states are counted down to −12 eV, or −17 for La 5d, Ga 4s and Ga 4p. A shell may have gaps between its marks, so its centre is a mean and needn't be a level. Weight in a distant band can pull a mark far out, and the centre too.", "Densities of states are of both spins, and are converged to about 5%, except beside narrow peaks and in dips. Those at the Fermi level are averaged over about 0.1 eV, so beside a steep edge they take in its tail.", "The rest of the states lies in shells that aren't named, such as most elements' outer s, or in no orbital, as between the atoms. Most metals' empty p shells aren't projected on, so their neighbours' counts and shares take in part of that weight.", "The d shell of La is wide enough to take in part of the neighbours' states, so its weight in the filled states and at the Fermi level can be too high.", "The f shell of La is empty in the free atom, so its count is mixed in from other states, and its weight in the filled states and at the Fermi level depends much on the projection."], "structure": {"cell": {"a": 11.012, "b": 4.557, "c": 15.055, "beta": 110.23}, "sites": [["La", "4i", 0.0256, 0, 0.2671], ["La", "4i", 0.1798, 0, 0.5772], ["La", "4i", 0.3233, 0, 0.8901], ["Cu", "4i", 0.3764, 0, 0.1113], ["Ga", "4i", 0.0793, 0, 0.9546], ["Ga", "4i", 0.321, 0, 0.2689], ["Ga", "4i", 0.4706, 0, 0.5768]], "relaxed_in": "r²SCAN", "starting_structure": "a calculated one from the Alexandria database"}, "values": {"filled_shells": {"La 5d": {"electrons_per_atom": 2.1, "centre_eV": -1.71, "lower_mark_eV": -5.7, "upper_mark_eV": -0.3}, "La 4f": {"electrons_per_atom": 0.1, "centre_eV": -1.1, "lower_mark_eV": -3.9, "upper_mark_eV": -0.2}, "Cu 3d": {"electrons_per_atom": 9.7, "centre_eV": -2.95, "lower_mark_eV": -3.2, "upper_mark_eV": -2.5}, "Ga 4s": {"electrons_per_atom": 1.1, "centre_eV": -6.01, "lower_mark_eV": -7.5, "upper_mark_eV": -3.0}, "Ga 4p": {"electrons_per_atom": 2.2, "centre_eV": -1.58, "lower_mark_eV": -4.8, "upper_mark_eV": -0.3}}, "states_at_the_fermi_level_per_eV_per_atom": 0.55, "mean_states_per_eV_per_atom_in_ranges_from_the_fermi_level": {"−1.5 to 0 eV": 0.83, "−0.3 to 0 eV": 0.78, "0 to 0.3 eV": 0.65, "0 to 1.5 eV": 0.7}, "shares_at_the_fermi_level_percent": {"La 5d": 47, "Ga 4p": 36, "La 4f": 6, "Cu 3d": 3, "Ga 4s": 1, "the rest": 7}, "states_at_the_fermi_level_per_eV_per_atom_of_its_element": {"La 5d": 0.61, "La 4f": 0.074, "Cu 3d": 0.099, "Ga 4s": 0.013, "Ga 4p": 0.46}}, "ground_state": {"method": "r²SCAN", "program": "our DFT code", "energy_above_hull_meV_per_atom": 22, "magnetic_order": "none"}, "notes_on_the_results": {"notes": ["Within 1.5 eV of the Fermi level the density of states, per eV and atom and averaged over about 0.1 eV, is highest (1.13) at +0.35 eV. It stays above half of that from +0.08 to +1.38 eV. Within 1.5 eV of the Fermi level it is lowest (0.55) at +1.40 eV."]}, "run_times": {"this_property": ["Our DFT code, r²SCAN single point with density of states (14 atoms, 9×9×9 k-mesh, 16×16×16 k-mesh for the density of states): 5.2 min on 16 vCPUs (AMD EPYC)."]}}